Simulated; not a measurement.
{"formula": "C12H12BBrCdN8", "space_group": "P4/n", "property": "spin–orbit splittings at the band edges", "method": {"name": "r²SCAN with spin–orbit coupling", "program": "dft", "known_error": "In our tests on 11 semiconductors with no atom heavier than tellurium, r²SCAN's split-off energies were typically 5% under the measured ones (in Carrier and Wei, arXiv:cond-mat/0403409), while its gaps are usually too narrow, and its spin splittings have had only one test against measurement (Sakano et al., arXiv:1205.3005)."}, "notes": ["The bands, and so the gap, were made self-consistent with spin–orbit coupling, with no atom moved.", "The crystal has an inversion, which with time reversal keeps every level twofold, so no band's spins are split.", "Coordinates of k are in the reciprocal axes of the conventional cell.", "The remaining notes are on the crystal's structure and ground state.", "The gap in r²SCAN+rVV10 is typically 20 to 30% too narrow, by our tests."], "caution": "The crystal's structure or ground state is in some doubt; see the notes after the results.", "structure": {"origin_choice": 2, "cell": {"a": 11.219, "c": 5.869}, "sites": [["Cd", "2c", 0.25, 0.25, 0.3049], ["B", "2a", 0.25, 0.75, 0], ["C", "8g", 0.0143, 0.6436, 0.6068], ["C", "8g", 0.0312, 0.7824, 0.8582], ["C", "8g", 0.1283, 0.6389, 0.6879], ["N", "8g", 0.0455, 0.266, 0.2853], ["N", "8g", 0.1389, 0.7277, 0.8496], ["H", "8g", 0.0106, 0.8551, 0.9715], ["H", "8g", 0.0283, 0.4084, 0.5243], ["H", "8g", 0.0818, 0.7978, 0.3552], ["Br", "2c", 0.25, 0.25, 0.7854]], "relaxed_in": "r²SCAN+rVV10", "starting_structure": "a measured one from the Crystallography Open Database"}, "values": {"r²SCAN_gap_without_the_coupling_eV": 4.71, "r²SCAN_gap_with_the_coupling_eV": 4.63, "valence_top_at": "near k = (0.46, 0.48, 0.5)", "conduction_bottom_at": "Γ", "valence_spin_splitting_meV": 0, "valence_spin_splitting_coefficient_α_eV_Å": 0, "conduction_spin_splitting_meV": 0, "conduction_spin_splitting_coefficient_α_eV_Å": 0}, "ground_state": {"method": "r²SCAN+rVV10", "program": "dft", "energy_above_hull_meV_per_atom": 166, "magnetic_order": "none"}, "notes_on_the_results": {"notes": ["Without the coupling, neither edge is a threefold level that lies clear of the other bands, so no split-off energy is given.", "The remaining notes are on the crystal's structure and ground state.", "Its volume ends 9% smaller and its cell's c ends 12% shorter than in the measured structure from which it began.", "The crystal's strongest bonds, judged by their lengths, formed layers before its relaxation, and now form a three-dimensional network."]}, "run_times": {"this_property": ["r²SCAN single point (70 atoms, 12 k-points): 22 s on 4 vCPUs (AMD EPYC).", "r²SCAN single point (70 atoms, 72 k-points): 15 s on 16 vCPUs (AMD EPYC).", "r²SCAN single point with band energies, 2 runs (70 atoms, 12 k-points): 17 s (bands at 19 k-points) and 28 s (bands at 38 k-points) on 16 vCPUs (AMD EPYC).", "r²SCAN+SOC single point with band energies (70 atoms, 12 k-points, with a search for the band edges over many further k-points): 57 s on 16 vCPUs (AMD EPYC).", "Together these used 33 vCPU-minutes."]}}